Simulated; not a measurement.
{"formula": "LaScMgIn", "space_group": "F-43m", "property": "orbital make-up of the electronic states", "method": {"name": "r²SCAN, with Löwdin's projections of the states", "program": "our DFT code", "known_error": "In our tests on 61 crystals, our DFT code and VASP agreed within 0.05 eV on a centre and 1 point on a share nine times in ten, but another choice of orbitals often changes a share by 10 to 60% of itself, and typically moves a centre by 0.1 eV, or by 0.3 for an early metal's d and 0.7 for a metal's p."}, "notes": ["Our DFT code projects the states on free atoms' orbitals, made orthogonal by Löwdin's method, and our own script averages over energy, so counts and shares are approximate.", "A shell's centre is the mean energy of the middle 80% of its filled states, over all its element's atoms, and its marks are the means around their 10% and 90% points. Its count includes its share of the bonds, so a formally empty shell has one too.", "Energies are from the Fermi level, and states are counted down to −12 eV, or −17 for La 5d, Sc 3d, In 5s and In 5p. A shell may have gaps between its marks, so its centre is a mean and needn't be a level. Weight in a distant band can pull a mark far out, and the centre too.", "Densities of states are of both spins, and are converged to about 5%, except beside narrow peaks and in dips. Those at the Fermi level are averaged over about 0.1 eV, so beside a steep edge they take in its tail.", "The rest of the states lies in shells that aren't named, such as most elements' outer s, or in no orbital, as between the atoms. Most metals' empty p shells aren't projected on, so their neighbours' counts and shares take in part of that weight.", "The d shells of La and Sc are wide enough to take in part of the neighbours' states, so their weight in the filled states and at the Fermi level can be too high.", "The f shell of La is empty in the free atom, so its count is mixed in from other states, and its weight in the filled states and at the Fermi level depends much on the projection.", "These states are calculated without spin–orbit coupling, which would split In 5p."], "structure": {"cell": {"a": 7.526}, "sites": [["La", "4a", 0, 0, 0], ["Sc", "4b", 0.5, 0.5, 0.5], ["Mg", "4c", 0.25, 0.25, 0.25], ["In", "4d", 0.75, 0.75, 0.75]], "relaxed_in": "r²SCAN", "starting_structure": "a calculated one from the Alexandria database"}, "values": {"filled_shells": {"La 5d": {"electrons_per_atom": 2.8, "centre_eV": -1.68, "lower_mark_eV": -4.2, "upper_mark_eV": -0.3}, "La 4f": {"electrons_per_atom": 0.1, "centre_eV": -0.87, "lower_mark_eV": -2.2, "upper_mark_eV": -0.1}, "Sc 3d": {"electrons_per_atom": 1.7, "centre_eV": -1.02, "lower_mark_eV": -3.4, "upper_mark_eV": -0.1}, "In 5s": {"electrons_per_atom": 1.2, "centre_eV": -5.59, "lower_mark_eV": -6.3, "upper_mark_eV": -4.0}, "In 5p": {"electrons_per_atom": 2.6, "centre_eV": -1.76, "lower_mark_eV": -3.5, "upper_mark_eV": -0.7}}, "states_at_the_fermi_level_per_eV_per_atom": 0.76, "mean_states_per_eV_per_atom_in_ranges_from_the_fermi_level": {"−1.5 to 0 eV": 0.75, "−0.3 to 0 eV": 0.79, "0 to 0.3 eV": 0.73, "0 to 1.5 eV": 1.17}, "shares_at_the_fermi_level_percent": {"Sc 3d": 48, "La 5d": 32, "La 4f": 4, "In 5p": 3, "In 5s": 1, "the rest": 12}, "states_at_the_fermi_level_per_eV_per_atom_of_its_element": {"La 5d": 0.98, "La 4f": 0.11, "Sc 3d": 1.47, "In 5s": 0.019, "In 5p": 0.098}}, "ground_state": {"method": "r²SCAN", "program": "our DFT code", "energy_above_hull_meV_per_atom": 69, "magnetic_order": "none"}, "notes_on_the_results": {"notes": ["Within 1.5 eV of the Fermi level the density of states, per eV and atom and averaged over about 0.1 eV, is highest (2.28) at +1.10 eV. It stays above half of that from +0.68 to +1.28 eV. Within 1.5 eV of the Fermi level it is lowest (0.42) at +0.45 eV."]}, "run_times": {"this_property": ["Our DFT code, r²SCAN single point with density of states (4 atoms, 8×8×8 k-mesh, 15×15×15 k-mesh for the density of states): 18 s on 4 vCPUs (AMD EPYC)."]}}